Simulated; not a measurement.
{"title": "an adsorbed MoCl₄ taking Cl from the terrace, and leaving as MoCl₅, on Mo(110) with 1 Cl on the cell's terrace", "sort": "a metal adatom's uptake of a ligand, and its desorption", "process": "chemical etching, by neutral molecules or atoms in a vacuum, with no ions, light or solvent", "equation": "*MoCl₄ + *Cl → MoCl₅(g)", "notation": "A star marks an atom or group that is bound to the metal, and (g) one molecule in the gas. The adatom is written with every ligand that touches it, whether or not that also touches the terrace.", "surface": "Mo(110), with one Mo adatom as *MoCl₄, and 1 further Cl on the terrace in each cell (0.9 per nm²). A learned potential relaxed 240 arrangements, and DFT 3 of the lowest that have just those ligands on the adatom, a further Cl near it and a whole terrace. The lowest that kept those ligands and the terrace in DFT is used, and another form may be lower.", "series": [{"series": "A metal's adatom takes a ligand from the terrace and desorbs (the element that it takes: Cl; the atoms of that element that it already has: 4; its other ligands, which are O atoms: 0; the atoms of that element on the cell's terrace: 1)", "what_changes": "the metal and its face", "here": "Mo on Mo(110)"}, {"series": "A metal's adatom takes a ligand from the terrace and desorbs (the metal and its face: Mo on Mo(110); the atoms of that element that it already has: 4; its other ligands, which are O atoms: 0; the atoms of that element on the cell's terrace: 1)", "what_changes": "the element that it takes", "here": "Cl"}, {"series": "A metal's adatom takes a ligand from the terrace and desorbs (the metal and its face: Mo on Mo(110); the element that it takes: Cl; its other ligands, which are O atoms: 0; the atoms of that element on the cell's terrace: 1)", "what_changes": "the atoms of that element that it already has", "here": 4}, {"series": "A metal's adatom takes a ligand from the terrace and desorbs (the metal and its face: Mo on Mo(110); the element that it takes: Cl; the atoms of that element that it already has: 4; its other ligands, which are O atoms: 0)", "what_changes": "the atoms of that element on the cell's terrace", "here": 1}], "method": {"slab": "The slab was cut from the bulk crystal, with 4 atomic layers. The lowest 2 are held at the bulk's places. For this record DFT relaxed all but the 32 held atoms of the slab's 70 (Mo₆₅Cl₅), in a periodic cell of 10.89 by 10.89 Å at 109° (1.12 nm²) that is 22.5 Å high.", "dft": "Plane-wave PAW DFT, with a cutoff of 510 eV (around which the plane waves fade out), a 3×3 mesh of k-points centred on Γ, Gaussian smearing of 0.2 eV and a dipole correction. Each gas is one molecule in a box, at the same cutoff. Structures were converged on r²SCAN+rVV10's own forces, to 0.03 eV/Å unless a doubt says otherwise, by our optimiser, in which a learned potential only chooses the next point. Each energy is then a single point with a search for lower electronic states, magnetic ones included. The values in rev-vdW-DF2 and RPBE are such single points on r²SCAN+rVV10's structures, and not those methods' own minima or saddles. RPBE has no dispersion term, so can put a state that dispersion binds, as it does a large adsorbed molecule, far too high.", "search": "Paths were searched with the potential PET-MAD (PET-MAD-S 1.6, learned from r²SCAN without spin), with D3(BJ) added. From 2 choices of reacting atoms it relaxed 240 poses with the bonds half made, tried to climb from 0 of them to saddles, and drove the bonds from 78 other starts, and found 0 paths. The choices were of these sorts: with Cl pulled along the terrace; with Cl pulled off the terrace. A path, or another reaction altogether, may exist. Beside those counts, a second search from 20 new starts, with another learned potential, offered DFT no further path.", "zero_point_terms": "They are harmonic, from the vibrations of 9 atoms at and around the reacting bonds, with all the others held."}, "known_errors": ["This sort of step hasn't been checked against measurements. In a related check of 14 measured bonds of H, O, Cl and I atoms to metals, r²SCAN+rVV10 overbound by a mean 12% (28% in the four with a halogen), where RPBE erred by 5%.", "In 25 such steps whose site and path were searched again, from other seeds and harder, the barrier moved by a mean 0.09 eV (16%). It fell by 0.1 to 0.2 eV in four, and rose by 0.1 to 0.5 eV in six. ", "Energies are electronic ones, extrapolated to no smearing, with no zero-point, thermal or entropy terms and no spin–orbit coupling. They hold for this slab and coverage, and the slab's size wasn't varied for this case.", "The adatom stands for one that a step edge, an ion or earlier etching has supplied, and the cost of making it isn't included. Real metals often etch through a thicker reacted layer, or as dimers and trimers, which weren't calculated."], "doubts": ["The leaving molecule has an open shell, for which semilocal DFT without spin–orbit coupling is less sure. That bears only on the energies to the gas."], "reacting_bonds": {"mechanism_searched": "The adatom binds one more Cl, which may also stay bound to the terrace. The path ends at the adsorbed MoCl₅, if that has a minimum, and the desorption is then given only as an energy.", "bonds_to_form": ["Mo65–Cl70"], "bonds_free_to_break_or_stay": ["Mo51–Cl70", "Mo62–Cl70"]}, "outcome": "No path for this step was found, so the barrier is unknown. The search ended thus: “The search with the potential found no path.” The product is the lowest that a separate search with the potential found, relaxed by DFT.", "values": [{"quantity": "barrier", "definition": "No path was found.", "eV": null}, {"quantity": "reaction energy", "definition": "The energy of the products apart less that of the surface before the step. It's negative where the step releases energy.", "eV": {"r²SCAN+rVV10": 8.25, "rev-vdW-DF2": 7.64, "RPBE": 5.31}, "agreement": "The slab's 2 methods with dispersion agree on the sign, and span 0.61 eV, or 7% of r²SCAN+rVV10's value. RPBE, without dispersion, has the same sign as r²SCAN+rVV10.", "zero_point_term_to_add_eV": {"r²SCAN+rVV10": -0.02}}], "notes": ["A separate search found no form of the adsorbed product that kept just its ligands and the terrace."], "states": {"about": "All of these are r²SCAN+rVV10's, unless a key names another method. An atom's number is its place in the cell, and a bonded neighbour is any atom within about 1.3 times the sum of the covalent radii, which at a saddle can be a mere contact. Energies count from the surface before the step, with any arriving gas far away. Atoms' moments are Hirshfeld's. Where a molecule has no bound empty level, its LUMO is a state of its box. A d band's centre is taken from 10 eV below the Fermi level to 5 eV above. The dipole is the whole cell's, and is positive where its positive end is on top.", "in_order": [{"state": "the surface before the step", "is": "a minimum", "energy_eV": 0.0, "lengths_Å": {"Mo65–Cl70": 4.85, "Mo51–Cl70": 2.6, "Mo62–Cl70": 2.54}, "bonded_neighbours_Å": {"Mo51": "Cl70 2.60, Cl68 2.95, 10 Mo at 2.65 to 3.19", "Mo62": "Cl70 2.54, 10 Mo at 2.62 to 3.13", "Mo65": "Mo49 2.44, Mo52 2.47, Mo53 3.23, Mo64 3.26, Cl66 2.44, Cl67 2.44, Cl68 2.56, Cl69 2.61", "Cl70": "Mo63 2.50, Mo62 2.54, Mo51 2.60"}, "bader_charges_e": {"Mo51": 0.16, "Mo62": 0.14, "Mo65": 0.82, "Cl70": -0.64}, "work_function_eV": 4.47, "d_band_centres_from_the_fermi_level_eV": {"Mo51": -0.51, "Mo62": -0.5, "Mo65": -0.51}, "dipole_e_Å": 0.21}, {"state": "the surface after the step", "is": "a minimum", "bonded_neighbours_Å": {"Mo51": "10 Mo at 2.65 to 3.15", "Mo62": "10 Mo at 2.65 to 3.14"}, "bader_charges_e": {"Mo51": -0.07, "Mo62": -0.07}, "work_function_eV": 4.74, "dipole_e_Å": 0.08}, {"state": "the leaving gas", "is": "a molecule of MoCl₅", "lengths_Å": {"Mo65–Cl70": 2.31}, "bonded_neighbours_Å": {"Mo65": "Cl66 2.22, Cl67 2.24, Cl68 2.24, Cl69 2.31, Cl70 2.31", "Cl70": "Mo65 2.31"}, "bader_charges_e": {"Mo65": 2.08, "Cl70": -0.46}, "moments_muB": {"molecule": 1.0, "Mo65": 0.79}, "homo_lumo_gap_eV": {"r²SCAN+rVV10": 0.49}}]}, "structures": {"about": "Positions in Å of the reacting groups and the atoms that hold them, with the vacuum along +z. The minima and saddles are r²SCAN+rVV10's. The slab is periodic in its plane, so two bonded atoms may be printed a cell apart.", "the surface before the step": "Mo49 3.63 5.16 12.58; Mo50 2.76 7.69 12.62; Mo51 5.50 -0.08 12.65; Mo52 4.56 2.56 12.60; Mo53 6.39 5.15 12.69; Mo56 7.32 2.50 12.63; Mo61 0.85 5.22 12.60; Mo62 -0.02 7.69 12.61; Mo63 2.64 0.05 12.60; Mo64 1.82 2.54 12.73; Mo65 4.10 3.91 14.62; Cl66 6.03 5.30 15.17; Cl67 2.12 2.62 15.22; Cl68 5.79 1.99 14.73; Cl69 2.50 5.98 14.70; Cl70 3.90 -0.93 14.52", "the surface after the step": "Mo49 7.26 -5.13 12.59; Mo50 6.35 -2.57 12.59; Mo51 5.45 0.00 12.59; Mo52 4.54 2.57 12.59; Mo53 6.35 5.13 12.59; Mo56 7.26 2.57 12.59; Mo61 4.54 -5.13 12.59; Mo62 3.63 -2.57 12.59; Mo63 2.72 0.00 12.59; Mo64 1.81 2.57 12.58"}, "run_times": ["search for an adatom's site with the learned potential PET-MAD and D3(BJ), 2 runs (70 atoms): 560 to 659 s each on 16 vCPUs (AMD EPYC, Intel Xeon).", "r²SCAN+rVV10 relaxation, with the learned potential PET-MAD choosing the steps, 6 runs (64 to 70 atoms): 116 to 928 s each on 16 vCPUs (AMD EPYC, Intel Xeon).", "r²SCAN+rVV10 single point, with a search for lower electronic states, 6 runs (64 to 70 atoms): 454 to 1,013 s each on 16 vCPUs (AMD EPYC).", "r²SCAN+rVV10 relaxations of a molecule in the DFT code, from several shapes and spins (6 atoms): 327 s on 8 vCPUs (AMD EPYC).", "search for the step's paths with the learned potential PET-MAD and D3(BJ), 2 runs (70 atoms): 4,025 to 8,643 s each on 16 vCPUs (AMD EPYC).", "starts for a second search with the learned potential PET-MAD and D3(BJ), 2 runs (70 atoms): 230 to 359 s each on 8 vCPUs (AMD EPYC, Intel Xeon).", "searches for saddles and their ends with a learned potential, and not DFT, 2 runs (70 atoms): 46 to 61 s each on one shared H100.", "search for the lowest product with the learned potential PET-MAD and D3(BJ) (70 atoms): 104 s on 16 vCPUs (AMD EPYC).", "r²SCAN+rVV10 relaxation of a molecule in the DFT code, with the learned potential PET-MAD choosing the steps, 2 runs (6 atoms): 66 to 145 s each on 8 vCPUs (AMD EPYC).", "r²SCAN+rVV10 single point of a molecule in the DFT code, with a search for lower electronic states, 2 runs (6 atoms): 58 to 82 s each on 8 vCPUs (AMD EPYC).", "rev-vdW-DF2 single point of a molecule in the DFT code, with a search for lower electronic states (6 atoms): 54 s on 8 vCPUs (AMD EPYC).", "RPBE single point of a molecule in the DFT code, with a search for lower electronic states (6 atoms): 36 s on 8 vCPUs (AMD EPYC).", "rev-vdW-DF2 single point, with a search for lower electronic states, 2 runs (64 to 70 atoms): 322 to 362 s each on 16 vCPUs (AMD EPYC).", "RPBE single point, with a search for lower electronic states, 2 runs (64 to 70 atoms): 348 to 362 s each on 16 vCPUs (AMD EPYC).", "r²SCAN+rVV10 force constants by finite differences in the DFT code, 2 runs (64 to 70 atoms): 579 to 1,738 s each on 16 vCPUs (AMD EPYC).", "r²SCAN+rVV10 force constants by finite differences in the DFT code (6 atoms): 320 s on 8 vCPUs (AMD EPYC)."]}